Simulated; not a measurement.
{"formula": "BiGeTe3", "space_group": "C2/m", "property": "electronic permittivity and Born charges", "method": {"name": "HSE06 perturbation theory, with the ions held, on the structure from r²SCAN+rVV10", "program": "dft", "known_error": "In our tests of HSE06 on 19 crystals without moments, the electronic permittivity was typically 2% from the measured one, and at worst 35% too low."}, "notes": ["HSE06, or a U, can also open a gap in a crystal that is really a metal, and an insulator's response then doesn't apply to it.", "The structure's stability wasn't tested in HSE06."], "caution": "Some of these results are doubtful; see the notes after them.", "structure": {"cell": {"a": 24.239, "b": 4.328, "c": 6.132, "beta": 93.43}, "sites": [["Bi", "4i", 0.1145, 0, 0.1841], ["Ge", "4i", 0.3049, 0, 0.2999], ["Te", "4i", 0.1154, 0, 0.6958], ["Te", "4i", 0.2918, 0, 0.7552], ["Te", "4i", 0.4795, 0, 0.7852]], "relaxed_in": "r²SCAN+rVV10", "starting_structure": "a calculated one from the Alexandria database"}, "values": {"electronic_permittivity": null, "refractive_index": null, "principal_refractive_indices": null, "birefringence": null, "reflectance_below_the_gap": null, "electronic_polarisability_Å3_per_formula_unit": null, "electronic_permittivity_tensor": null, "born_charges_e": null}, "ground_state": {"method": "r²SCAN+rVV10", "program": "dft", "energy_above_hull_meV_per_atom": 86, "magnetic_order": "none"}, "notes_on_the_results": {"notes": ["The numbers that follow are only as calculated, and are too unsure to count as results. The response to a field didn't converge with the k-points of our usual mesh, and no finer one was run.", "Electronic permittivity ε∞, with the ions held: 23.07 along b, and from 19.63 to 31.19 in the plane of a and c, with a mean of 24.63. Well below the gap and above the vibrations, the mean gives a refractive index of 4.963, and the birefringence is 1.154.", "Born charges in e, as means over directions: Bi +8.36 (principal values +6.45, +8.48 and +10.13), Ge +4.54 (principal values +3.33, +4.49 and +5.80), Te1 −5.35 (principal values −9.08, −4.55 and −2.41), Te2 −5.40 (principal values −6.18, −5.71 and −4.30), Te3 −2.15 (principal values −4.02, −2.84 and +0.42).", "The crystal has no gap in r²SCAN+rVV10, and a separate run found one of 0.16 eV in HSE06. Band gap in HSE06, with spin–orbit coupling: none, or under 0.05 eV, against 0.16 eV without it.", "Where the gap without exact exchange is narrow or closed, as it is here, HSE06's electronic permittivity can be far off.", "The remaining notes are on the crystal's structure and ground state.", "The crystal lies 86 meV per atom above another structure of this formula, one built by analogy with a form of SnGeTe₃, in space group P-31m.", "The ground state's bands, in r²SCAN+rVV10, touch or overlap only slightly, and that functional can close a real gap.", "Spin–orbit coupling takes the ground state's density of states at the Fermi level from 0.05 to 0.08 per eV per atom."]}, "run_times": {"this_property": ["HSE06 single point (10 atoms, 30 k-points): 23 s on 16 vCPUs (Intel Xeon).", "HSE06 DFPT permittivity and Born charges with their ground state (10 atoms, 30 k-points): 17 min on 32 vCPUs (Intel Xeon).", "Together these used 8.9 vCPU-hours."]}}